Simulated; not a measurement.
{"formula": "Ba5SrTe6", "space_group": "C2/m", "property": "refractive index and optical absorption", "method": {"name": "r²SCAN+rVV10 by independent particles, moved to HSE06's gap, without excitons, local fields, phonons or spin–orbit coupling", "program": "dft", "known_error": "In our tests on 54 crystals with direct gaps over 1.2 eV, it missed the refractive index measured below the gap by 3% on average, while Abbe numbers were about a quarter too high, and absorption near the edge was often only half the measured."}, "notes": ["If p, d or f levels of Te form a band edge, spin–orbit coupling mixes them, which can brighten a weak or forbidden transition, though not one that parity forbids.", "The onsets share the error of HSE06's gap. In our tests on 150 semiconductors to which it gave 1 to 4 eV, HSE06 missed the measured gap by 0.3 eV on average, and was up to about 1 eV too narrow in ionic ones.", "Coordinates of k are in the reciprocal axes of the conventional cell.", "The remaining notes are on the crystal's structure and ground state.", "The gap in r²SCAN+rVV10 is typically 20 to 30% too narrow, by our tests.", "With spin–orbit coupling a gap in r²SCAN+rVV10 is usually too narrow, so it needn't be nearer the real one than the gap without."], "caution": "Some of these results are doubtful; see the notes after them.", "structure": {"cell": {"a": 8.526, "b": 14.764, "c": 8.524, "beta": 109.49}, "sites": [["Ba", "2a", 0, 0, 0], ["Ba", "4g", 0, 0.3319, 0], ["Ba", "4h", 0, 0.1662, 0.5], ["Sr", "2d", 0, 0.5, 0.5], ["Te", "4i", 0.2563, 0, 0.7464], ["Te", "8j", 0.2447, 0.337, 0.7453]], "relaxed_in": "r²SCAN+rVV10", "starting_structure": "a calculated one from the Alexandria database"}, "values": {"refractive_index_at_long_wavelengths": 2.33, "electronic_permittivity": 5.42, "refractive_index_at_589_nm": 2.53, "birefringence_at_long_wavelengths": 0.001, "birefringence_at_589_nm": 0.001, "abbe_number": null, "onset_of_direct_absorption_at_1_per_μm_eV": 2.73, "onset_above_band_gap_eV": 0.42, "onset_of_direct_absorption_at_10_per_μm_eV": 2.93, "direct_absorption_at_589_nm_per_μm": 0, "efficiency_of_an_ideal_solar_cell_0.5_μm_thick_by_direct_absorption_percent": 6.7}, "ground_state": {"method": "r²SCAN+rVV10", "program": "dft", "energy_above_hull_meV_per_atom": 6, "magnetic_order": "none"}, "notes_on_the_results": {"notes": ["Every transition is moved up by 0.41 eV, which makes the least direct gap 2.73 eV, as in HSE06. The band gap in HSE06 is 2.31 eV, and without phonons nothing is absorbed between the two.", "The transition across r²SCAN+rVV10's least direct gap, at a point near k = (0, 0.86, 0), is forbidden or nearly so: its Kane energy 2|p|²/m is under 0.01 eV. The first transition at that point whose mean Kane energy is 1 eV or more lies 0.09 eV higher.", "Up to 10 eV, the mean ε₂, smoothed, has peaks of 8.4 at 6.1 eV and 1.9 at 9.5 eV.", "The mean index rises by 0.2353 from 656 to 486 nm, for an Abbe number of 6.5, which doesn't count, since the crystal absorbs at or near those wavelengths.", "Sunlight (AM1.5G) offers 8.8 mA/cm² above the band gap of 2.31 eV, of which a film 500 nm thick on a mirror, with no reflection at its front, absorbs 3.7 by direct transitions. With only the radiative loss of a perfect absorber with that gap, a film's efficiency would be 6.7%. With so indirect a gap a real film also absorbs with a phonon's help, as silicon does, and could be far more efficient.", "Spin–orbit coupling, which is left out, narrows the least direct gap by 0.26 eV, and may move the onsets by as much."]}, "run_times": {"this_property": ["HSE06 single point with band energies (12 atoms, 3×3×3 k-mesh, bands at 5 k-points): 30 s on 32 vCPUs (AMD EPYC).", "r²SCAN+rVV10 single point with independent-particle optics, 2 runs (12 atoms, 36 k-points): 57 s (1 k-point for the optics, 57 empty bands) and 18 min (114 empty bands) on 4 vCPUs (AMD EPYC).", "Together these used 91 vCPU-minutes."]}}